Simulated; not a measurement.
{"formula": "Ti2InAl", "space_group": "Pmmn", "property": "magnetic ordering temperature, exchange couplings and magnons", "method": {"name": "r²SCAN linear response, with a classical Monte Carlo", "program": "The DFT code and UppASD 6.0.2"}, "notes": ["The spins are turned slightly, with all the electrons free to relax, and the energy is mapped on E = −Σ J e·e over pairs of unit vectors, so a positive J favours parallel spins.", "The model leaves out anisotropy, which can hold a collinear order against a small gain.", "The Curie–Weiss temperature is much rougher than an ordering temperature, and can have the wrong sign where couplings compete.", "A coupling's neighbours are the number of such pairs that an atom of its first site has, on average.", "The remaining notes are on the crystal's structure and ground state.", "r²SCAN can give a metal moments that are too large, or that the real one lacks, and can choose the wrong order."], "caution": "Some of these results are doubtful; see the notes after them.", "values": {"neel_temperature_K": null, "mean_field_temperature_K": null, "curie_weiss_temperature_K": 259, "model_keeps_the_order": false, "magnon_bandwidth_meV": null, "mean_spins_with_what_they_induce_μB": {"Ti": 0.96}, "chief_couplings": [{"pair": "Ti–Ti", "distance_Å": 2.83, "neighbours": 2, "spins": "parallel", "J_meV": 30.6}, {"pair": "Ti–Ti", "distance_Å": 2.95, "neighbours": 1, "spins": "parallel", "J_meV": 11.9}, {"pair": "Ti–Ti", "distance_Å": 2.95, "neighbours": 1, "spins": "parallel", "J_meV": 8.1}, {"pair": "Ti–Ti", "distance_Å": 4.08, "neighbours": 4, "spins": "parallel", "J_meV": -0.8}, {"pair": "Ti–Ti", "distance_Å": 4.27, "neighbours": 2, "spins": "opposed", "J_meV": -10.8}, {"pair": "Ti–Ti", "distance_Å": 4.74, "neighbours": 2, "spins": "parallel", "J_meV": 9.5}, {"pair": "Ti–Ti", "distance_Å": 5.1, "neighbours": 2, "spins": "opposed", "J_meV": 6.4}, {"pair": "Ti–Ti", "distance_Å": 5.89, "neighbours": 4, "spins": "opposed", "J_meV": -2.8}, {"pair": "Ti–Ti", "distance_Å": 5.89, "neighbours": 2, "spins": "parallel", "J_meV": -1.6}, {"pair": "Ti–Ti", "distance_Å": 7.95, "neighbours": 2, "spins": "opposed", "J_meV": -2.2}]}, "structure": {"origin_choice": 2, "cell": {"a": 4.741, "b": 5.895, "c": 5.096}, "sites": [["Ti", "4e", 0.25, 0.5003, 0.1512], ["In", "2a", 0.25, 0.25, 0.6533], ["Al", "2b", 0.25, 0.75, 0.6715]], "relaxed_in": "r²SCAN", "starting_structure": "a calculated one from the Open Quantum Materials Database"}, "ground_state": {"method": "r²SCAN", "program": "dft", "energy_above_hull_meV_per_atom": 62, "magnetic_order": "antiferromagnetic"}, "notes_on_the_results": {"notes": ["In this calculation it is a metal.", "All of one atom's couplings add up to: Ti +89.3 meV. In such a sum each counts as positive where it favours this order. The model fades them out between 12 and 24 Å, and each sum is of the faded ones, though the chief couplings are given whole. Couplings that aren't listed change these sums markedly. In the model, parallel spins lie 11 meV per spin above this order, with the structure held.", "Cooled in UppASD, the model ends in a spiral or canted state, 8.1 meV per spin below this order. That gain is 15.3% of the cooled state's energy. In that state the Ti–Ti pairs at 2.95 Å that are parallel in this order have a mean cosine of +0.12, and the Ti–Ti pairs at 6.54 Å that are parallel in this order have a mean cosine of −0.97.", "In a classical Monte Carlo (UppASD) the cooled state orders at 233 K, against 407 K in mean field. Since that state isn't the collinear order that was calculated, neither of its temperatures is given as a value. Couplings from small turns may not hold so far from the calculated order, so they suggest only that turning some spins would lower it. In one direction its order has next to no stiffness, since its layers or chains are hardly coupled or since couplings cancel, and a lone layer or chain of such spins never quite orders. So the Monte Carlo's figure is only an estimate: the temperature at which the order spreads across the finite sample that was simulated, or across one of its layers. Whether and where the real crystal orders would depend on its anisotropy and on quantum fluctuations, which are left out.", "The response is on a k-mesh of 495 points, with a smearing of 0.1 eV.", "A metal's distant couplings converge slowly. In our test on 142 metals of up to 16 atoms, by the force theorem, a k-mesh 1.5 times as fine, with the couplings faded out by 36 Å, changed the mean-field temperature by a median 1%. It changed those stiffnesses and magnon speeds that we would give as values by a median 3%, and one in ten by over 14%, and it reversed the order's stability against small turns in 9 of the metals.", "The remaining notes are on the crystal's structure and ground state.", "Another structure of this formula, one from OQMD in space group P4/mmm, lies 62 meV per atom below the crystal."]}, "run_times": {"this_property": ["r²SCAN single point (16 atoms, 60 k-points, spin-polarised, light settings): 13 s on 4 vCPUs (Intel Xeon).", "r²SCAN single point with exchange couplings (16 atoms, 495 k-points, spin-polarised): 25 min on 16 vCPUs (Intel Xeon).", "UppASD, classical Heisenberg Monte Carlo temperature scan with the model's ground state (8 spins and 6,480 couplings per cell, supercells of some thousands of spins): 35 min on 4 vCPUs (AMD EPYC).", "Together these used 8.9 vCPU-hours."]}}